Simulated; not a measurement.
{"material": "amorphous Al₀.₈Be₀.₂O₁.₄ on GaN", "family": "amorphous insulators on GaN and silicon carbide", "design": {"channel": "GaN", "host": "Al", "guest": "Be", "share": 0.2, "nitrogen": 0}, "what": "one periodic stack of amorphous Al₀.₈Be₀.₂O₁.₄ and GaN(0001), with two interfaces", "formula": "Al44Be11Ga120H18N120O86", "method": "Quenched from the melt with the learned potential PET-MAD, and partly relaxed in r²SCAN with the channel's inner planes held. The barriers use this stack's line-up, HSE06 edges for the channel, and dielectric-dependent PBE0 edges for the vibrating glass. The channel is two mirrored halves, whose backs are capped with hydrogen and face each other across a gap.", "check_against_measurements": {"summary": "Barriers for holes were compared with 18 photoemission values from three groups, mostly of simple oxides on GaN. A change of insulator within one group's values was 0.63 eV off, against 1.03 eV for predicting no change, but among the metal oxides alone it was hardly better than predicting no change. Barriers for electrons failed the same check (1.6 eV off, no better than no change), and oxynitrides, the interface's own dipole and the other properties are unchecked.", "properties": {"barrier for holes": {"bar": "missed, with an error in a change of 0.63 eV, where 0.5 was allowed and predicting no change gives 1.03", "least_change_taken_as_resolved": "0.65 eV"}}, "failed": {"barrier for electrons": "an error in a change of 1.63 eV, against a bar of 0.50 and 1.60 for predicting no change"}}, "known_limit": "Against 12 measured cases on GaN and SiC, ten of this method's conduction edges were within about 0.8 eV, as often high as low. MgO's was about 3 eV too low, and that of an oxide of Al and Ti 1.5 eV too high. So a change in the barrier for electrons between insulators was no better than predicting none.", "caveats": ["By our own rule, a cell is partly crystallised if its cations' strongest Bragg peak is over half a perfect crystal's. Glassy ones have 0.15 to 0.4 of it, and some lie between.", "The hybrid's gaps of these glasses can miss those of real films by about 2 eV either way. Silica's is 9.9 eV against a measured 8.9 (Afanas'ev and Stesmans, 2000), and MgO's barriers on GaN are 2.3 eV for holes and 0.1 for electrons, against a measured 1.2 and 2.8 (Supardan and colleagues, 2019)."], "against_photoemission": "This very pair wasn't compared. In the check's Al₂O₃ on GaN, the insulator's conduction edge over the channel's valence edge is 0.13 eV above the median of 3 series of measurements (whose values span 0.8 eV), and the barrier for holes is within 0.1 eV of the median of 2 series of measurements (whose values span 0.8 eV). This design may miss by another amount.", "quench_ps": 13.8, "partly_crystallised": false, "strongest_bragg_peak_of_the_cations": 0.2, "barriers_ev": {"electrons": 3.344, "holes": 0.834}, "r2scan_gap_at_one_k_point_ev": 1.38, "largest_force_left_ev_angstrom": 0.103, "structure_from_learned_potential": {"lattice_angstrom": [[9.567, 5.524, 0.0], [-9.567, 5.524, 0.0], [0.0, 0.0, 45.742]], "sites_fractional": [["Ga", 0.0075, 0.5036, 0.6102], ["Ga", 0.1624, 0.8341, 0.6162], ["Ga", 0.0114, 0.0118, 0.6147], ["Ga", 0.1734, 0.3427, 0.6118], ["Ga", 0.3343, 0.6782, 0.6109], ["Ga", 0.3391, 0.174, 0.6155], ["Ga", 0.501, 0.5062, 0.6113], ["Ga", 0.6712, 0.8347, 0.6167], ["Ga", 0.5145, 0.0172, 0.6173], ["Ga", 0.6758, 0.3491, 0.611], ["Ga", 0.8393, 0.6765, 0.6107], ["Ga", 0.8467, 0.1822, 0.6147], ["N", 0.1698, 0.6773, 0.5978], ["N", 0.3386, 0.004, 0.6042], ["N", 0.1785, 0.1777, 0.5989], ["N", 0.3368, 0.5114, 0.598], ["N", 0.5097, 0.8478, 0.6017], ["N", 0.5028, 0.339, 0.5988], ["N", 0.6685, 0.6721, 0.5988], ["N", 0.8367, 0.0059, 0.6026], ["N", 0.676, 0.1781, 0.6004], ["N", 0.843, 0.5098, 0.598], ["N", 0.0068, 0.844, 0.599], ["N", 0.0062, 0.3358, 0.5972], ["Ga", 0.1671, 0.6686, 0.5559], ["Ga", 0.3339, 0.0001, 0.5583], ["Ga", 0.1684, 0.1678, 0.5567], ["Ga", 0.3331, 0.501, 0.5558], ["Ga", 0.5027, 0.8363, 0.5576], ["Ga", 0.4993, 0.3334, 0.5563], ["Ga", 0.6666, 0.6678, 0.5563], ["Ga", 0.8339, 0.0005, 0.5581], ["Ga", 0.668, 0.1674, 0.5571], ["Ga", 0.8347, 0.5013, 0.5557], ["Ga", 0.002, 0.8354, 0.5567], ["Ga", 0.0004, 0.3327, 0.5555], ["N", 0.0, 0.5, 0.5426], ["N", 0.1667, 0.8333, 0.5426], ["N", 0.0, 0.0, 0.5426], ["N", 0.1667, 0.3333, 0.5426], ["N", 0.3333, 0.6667, 0.5426], ["N", 0.3333, 0.1667, 0.5426], ["N", 0.5, 0.5, 0.5426], ["N", 0.6667, 0.8333, 0.5426], ["N", 0.5, 0.0, 0.5426], ["N", 0.6667, 0.3333, 0.5426], ["N", 0.8333, 0.6667, 0.5426], ["N", 0.8333, 0.1667, 0.5426], ["Ga", 0.0, 0.5, 0.4998], ["Ga", 0.1667, 0.8333, 0.4998], ["Ga", 0.0, 0.0, 0.4998], ["Ga", 0.1667, 0.3333, 0.4998], ["Ga", 0.3333, 0.6667, 0.4998], ["Ga", 0.3333, 0.1667, 0.4998], ["Ga", 0.5, 0.5, 0.4998], ["Ga", 0.6667, 0.8333, 0.4998], ["Ga", 0.5, 0.0, 0.4998], ["Ga", 0.6667, 0.3333, 0.4998], ["Ga", 0.8333, 0.6667, 0.4998], ["Ga", 0.8333, 0.1667, 0.4998], ["N", 0.1667, 0.6667, 0.4858], ["N", 0.3333, 1.0, 0.4858], ["N", 0.1667, 0.1667, 0.4858], ["N", 0.3333, 0.5, 0.4858], ["N", 0.5, 0.8333, 0.4858], ["N", 0.5, 0.3333, 0.4858], ["N", 0.6667, 0.6667, 0.4858], ["N", 0.8333, 1.0, 0.4858], ["N", 0.6667, 0.1667, 0.4858], ["N", 0.8333, 0.5, 0.4858], ["N", 0.0, 0.8333, 0.4858], ["N", 1.0, 0.3333, 0.4858], ["Ga", 0.1667, 0.6667, 0.4431], ["Ga", 0.3333, 1.0, 0.4431], ["Ga", 0.1667, 0.1667, 0.4431], ["Ga", 0.3333, 0.5, 0.4431], ["Ga", 0.5, 0.8333, 0.4431], ["Ga", 0.5, 0.3333, 0.4431], ["Ga", 0.6667, 0.6667, 0.4431], ["Ga", 0.8333, 1.0, 0.4431], ["Ga", 0.6667, 0.1667, 0.4431], ["Ga", 0.8333, 0.5, 0.4431], ["Ga", 0.0, 0.8333, 0.4431], ["Ga", 1.0, 0.3333, 0.4431], ["N", 0.0, 0.5, 0.4291], ["N", 0.1667, 0.8333, 0.4291], ["N", 0.0, 0.0, 0.4291], ["N", 0.1667, 0.3333, 0.4291], ["N", 0.3333, 0.6667, 0.4291], ["N", 0.3333, 0.1667, 0.4291], ["N", 0.5, 0.5, 0.4291], ["N", 0.6667, 0.8333, 0.4291], ["N", 0.5, 0.0, 0.4291], ["N", 0.6667, 0.3333, 0.4291], ["N", 0.8333, 0.6667, 0.4291], ["N", 0.8333, 0.1667, 0.4291], ["Ga", 0.0, 0.5, 0.3863], ["Ga", 0.1667, 0.8333, 0.3863], ["Ga", 0.0, 0.0, 0.3863], ["Ga", 0.1667, 0.3333, 0.3863], ["Ga", 0.3333, 0.6667, 0.3863], ["Ga", 0.3333, 0.1667, 0.3863], ["Ga", 0.5, 0.5, 0.3863], ["Ga", 0.6667, 0.8333, 0.3863], ["Ga", 0.5, 0.0, 0.3863], ["Ga", 0.6667, 0.3333, 0.3863], ["Ga", 0.8333, 0.6667, 0.3863], ["Ga", 0.8333, 0.1667, 0.3863], ["N", 0.1667, 0.6667, 0.3723], ["N", 0.3333, 1.0, 0.3723], ["N", 0.1667, 0.1667, 0.3723], ["N", 0.3333, 0.5, 0.3723], ["N", 0.5, 0.8333, 0.3723], ["N", 0.5, 0.3333, 0.3723], ["N", 0.6667, 0.6667, 0.3723], ["N", 0.8333, 1.0, 0.3723], ["N", 0.6667, 0.1667, 0.3723], ["N", 0.8333, 0.5, 0.3723], ["N", 0.0, 0.8333, 0.3723], ["N", 1.0, 0.3333, 0.3723], ["H", 0.3333, 1.0, 0.35], ["H", 0.1667, 0.1667, 0.35], ["H", 0.3333, 0.5, 0.35], ["H", 0.5, 0.8333, 0.35], ["H", 0.6667, 0.6667, 0.35], ["H", 0.6667, 0.1667, 0.35], ["H", 0.8333, 0.5, 0.35], ["H", 0.0, 0.8333, 0.35], ["H", 1.0, 0.3333, 0.35], ["Ga", 0.9942, 0.5079, 0.001], ["Ga", 0.1713, 0.8329, 0.0013], ["Ga", 0.0013, 0.9977, 0.0005], ["Ga", 0.1733, 0.3329, 0.9992], ["Ga", 0.3406, 0.661, 0.0007], ["Ga", 0.3345, 0.1651, 0.0026], ["Ga", 0.5067, 0.4932, 0.9986], ["Ga", 0.6696, 0.8297, 0.9971], ["Ga", 0.5, 0.994, 0.0027], ["Ga", 0.6645, 0.3256, 0.999], ["Ga", 0.8444, 0.656, 0.0013], ["Ga", 0.8348, 0.1667, 0.002], ["N", 0.1721, 0.6652, 0.0132], ["N", 0.3341, 0.998, 0.0156], ["N", 0.1657, 0.1641, 0.0144], ["N", 0.3403, 0.4958, 0.0142], ["N", 0.5067, 0.8294, 0.0143], ["N", 0.502, 0.3285, 0.0146], ["N", 0.6757, 0.6653, 0.011], ["N", 0.8331, 0.9961, 0.0138], ["N", 0.6654, 0.1621, 0.0145], ["N", 0.8241, 0.4859, 0.0172], ["N", 0.0029, 0.8316, 0.0139], ["N", 0.0056, 0.3402, 0.0117], ["Ga", 0.1678, 0.6665, 0.0568], ["Ga", 0.3334, 0.9999, 0.0577], ["Ga", 0.1664, 0.1666, 0.057], ["Ga", 0.3345, 0.4991, 0.0566], ["Ga", 0.5016, 0.8328, 0.0569], ["Ga", 0.5012, 0.3335, 0.0569], ["Ga", 0.6675, 0.6668, 0.0557], ["Ga", 0.8325, 0.9986, 0.0566], ["Ga", 0.6664, 0.1672, 0.0571], ["Ga", 0.8316, 0.4977, 0.0584], ["Ga", 0.0003, 0.8335, 0.057], ["Ga", 0.0015, 0.3348, 0.0562], ["N", 0.0, 0.5, 0.0708], ["N", 0.1667, 0.8333, 0.0708], ["N", 0.0, 0.0, 0.0708], ["N", 0.1667, 0.3333, 0.0708], ["N", 0.3333, 0.6667, 0.0708], ["N", 0.3333, 0.1667, 0.0708], ["N", 0.5, 0.5, 0.0708], ["N", 0.6667, 0.8333, 0.0708], ["N", 0.5, 0.0, 0.0708], ["N", 0.6667, 0.3333, 0.0708], ["N", 0.8333, 0.6667, 0.0708], ["N", 0.8333, 0.1667, 0.0708], ["Ga", 0.0, 0.5, 0.1136], ["Ga", 0.1667, 0.8333, 0.1136], ["Ga", 0.0, 0.0, 0.1136], ["Ga", 0.1667, 0.3333, 0.1136], ["Ga", 0.3333, 0.6667, 0.1136], ["Ga", 0.3333, 0.1667, 0.1136], ["Ga", 0.5, 0.5, 0.1136], ["Ga", 0.6667, 0.8333, 0.1136], ["Ga", 0.5, 0.0, 0.1136], ["Ga", 0.6667, 0.3333, 0.1136], ["Ga", 0.8333, 0.6667, 0.1136], ["Ga", 0.8333, 0.1667, 0.1136], ["N", 0.1667, 0.6667, 0.1276], ["N", 0.3333, 1.0, 0.1276], ["N", 0.1667, 0.1667, 0.1276], ["N", 0.3333, 0.5, 0.1276], ["N", 0.5, 0.8333, 0.1276], ["N", 0.5, 0.3333, 0.1276], ["N", 0.6667, 0.6667, 0.1276], ["N", 0.8333, 1.0, 0.1276], ["N", 0.6667, 0.1667, 0.1276], ["N", 0.8333, 0.5, 0.1276], ["N", 0.0, 0.8333, 0.1276], ["N", 1.0, 0.3333, 0.1276], ["Ga", 0.1667, 0.6667, 0.1703], ["Ga", 0.3333, 1.0, 0.1703], ["Ga", 0.1667, 0.1667, 0.1703], ["Ga", 0.3333, 0.5, 0.1703], ["Ga", 0.5, 0.8333, 0.1703], ["Ga", 0.5, 0.3333, 0.1703], ["Ga", 0.6667, 0.6667, 0.1703], ["Ga", 0.8333, 1.0, 0.1703], ["Ga", 0.6667, 0.1667, 0.1703], ["Ga", 0.8333, 0.5, 0.1703], ["Ga", 0.0, 0.8333, 0.1703], ["Ga", 1.0, 0.3333, 0.1703], ["N", 0.0, 0.5, 0.1843], ["N", 0.1667, 0.8333, 0.1843], ["N", 0.0, 0.0, 0.1843], ["N", 0.1667, 0.3333, 0.1843], ["N", 0.3333, 0.6667, 0.1843], ["N", 0.3333, 0.1667, 0.1843], ["N", 0.5, 0.5, 0.1843], ["N", 0.6667, 0.8333, 0.1843], ["N", 0.5, 0.0, 0.1843], ["N", 0.6667, 0.3333, 0.1843], ["N", 0.8333, 0.6667, 0.1843], ["N", 0.8333, 0.1667, 0.1843], ["Ga", 0.0, 0.5, 0.2271], ["Ga", 0.1667, 0.8333, 0.2271], ["Ga", 0.0, 0.0, 0.2271], ["Ga", 0.1667, 0.3333, 0.2271], ["Ga", 0.3333, 0.6667, 0.2271], ["Ga", 0.3333, 0.1667, 0.2271], ["Ga", 0.5, 0.5, 0.2271], ["Ga", 0.6667, 0.8333, 0.2271], ["Ga", 0.5, 0.0, 0.2271], ["Ga", 0.6667, 0.3333, 0.2271], ["Ga", 0.8333, 0.6667, 0.2271], ["Ga", 0.8333, 0.1667, 0.2271], ["N", 0.1667, 0.6667, 0.2411], ["N", 0.3333, 1.0, 0.2411], ["N", 0.1667, 0.1667, 0.2411], ["N", 0.3333, 0.5, 0.2411], ["N", 0.5, 0.8333, 0.2411], ["N", 0.5, 0.3333, 0.2411], ["N", 0.6667, 0.6667, 0.2411], ["N", 0.8333, 1.0, 0.2411], ["N", 0.6667, 0.1667, 0.2411], ["N", 0.8333, 0.5, 0.2411], ["N", 0.0, 0.8333, 0.2411], ["N", 1.0, 0.3333, 0.2411], ["H", 0.3333, 1.0, 0.2634], ["H", 0.1667, 0.1667, 0.2634], ["H", 0.3333, 0.5, 0.2634], ["H", 0.5, 0.8333, 0.2634], ["H", 0.6667, 0.6667, 0.2634], ["H", 0.6667, 0.1667, 0.2634], ["H", 0.8333, 0.5, 0.2634], ["H", 0.0, 0.8333, 0.2634], ["H", 1.0, 0.3333, 0.2634], ["Al", 0.7418, 0.1026, 0.6769], ["O", 0.047, 0.2223, 0.701], ["O", 0.9549, 0.7903, 0.9207], ["O", 0.7705, 0.8189, 0.7798], ["O", 0.8515, 0.2707, 0.8236], ["O", 0.8367, 0.5971, 0.8688], ["O", 0.9438, 0.6093, 0.9711], ["O", 0.5625, 0.0069, 0.8643], ["Al", 0.0265, 0.3627, 0.8373], ["O", 0.3211, 0.1835, 0.865], ["Al", 0.072, 0.4832, 0.9077], ["Be", 0.0932, 0.6408, 0.7986], ["O", 0.9762, 0.6125, 0.7767], ["Be", 0.5983, 0.399, 0.9405], ["O", 0.1415, 0.06, 0.7107], ["Al", 0.5378, 0.0191, 0.901], ["Be", 0.4572, 0.5085, 0.8267], ["O", 0.7565, 0.4535, 0.808], ["O", 0.9244, 0.8451, 0.6963], ["O", 0.6061, 0.401, 0.9068], ["O", 0.8761, 0.2325, 0.6555], ["O", 0.1144, 0.8742, 0.8687], ["Al", 0.3101, 0.8558, 0.7956], ["Al", 0.8961, 0.7294, 0.7748], ["O", 0.0497, 0.894, 0.7609], ["Al", 1.0, 0.044, 0.6848], ["O", 0.4119, 0.8338, 0.8215], ["Be", 0.6843, 0.0171, 0.7317], ["O", 0.745, 0.3151, 0.8701], ["O", 0.18, 0.8501, 0.9596], ["Al", 0.2454, 0.2281, 0.833], ["O", 0.8912, 0.9932, 0.9117], ["Al", 0.0671, 0.8825, 0.7217], ["O", 0.6885, 0.8545, 0.954], ["O", 0.7675, 0.5801, 0.7535], ["Be", 0.7715, 0.2554, 0.9421], ["Be", 0.9995, 0.951, 0.9261], ["O", 0.2463, 0.682, 0.783], ["O", 0.8347, 0.1223, 0.8682], ["O", 0.1156, 0.7563, 0.7191], ["Al", 0.6346, 0.8285, 0.7612], ["O", 0.4905, 0.8559, 0.9182], ["O", 0.3762, 0.0218, 0.9087], ["O", 0.4707, 0.6848, 0.7586], ["O", 0.0522, 0.4911, 0.6476], ["O", 0.149, 0.8097, 0.8121], ["O", 0.9091, 0.9136, 0.8472], ["O", 0.1192, 0.7734, 0.6557], ["Al", 0.5645, 0.1105, 0.7782], ["O", 0.071, 0.0393, 0.6515], ["Al", 0.3338, 0.3433, 0.6681], ["Al", 0.6328, 0.4892, 0.7283], ["Be", 0.709, 0.4298, 0.8799], ["O", 0.698, 0.8831, 0.725], ["O", 0.1848, 0.3428, 0.6527], ["Al", 0.9843, 0.7199, 0.8871], ["O", 0.6273, 0.3446, 0.7051], ["O", 0.9876, 0.01, 0.9604], ["Al", 0.2057, 0.0384, 0.7778], ["O", 0.6693, 0.6085, 0.6984], ["Al", 0.2919, 0.6455, 0.8255], ["Al", 0.3668, 0.5557, 0.885], ["Al", 0.6051, 0.7877, 0.9166], ["O", 0.8772, 0.418, 0.7359], ["O", 0.9158, 0.3614, 0.9255], ["Be", 0.728, 0.2871, 0.7276], ["Al", 0.8418, 0.2599, 0.8905], ["Al", 0.3336, 0.9999, 0.9466], ["O", 0.6283, 0.6382, 0.8283], ["O", 0.6285, 0.7828, 0.6565], ["O", 0.6937, 0.1471, 0.9161], ["O", 0.2595, 0.4476, 0.7569], ["O", 0.4981, 0.6107, 0.9132], ["Al", 0.8358, 0.9688, 0.8744], ["Al", 0.5288, 0.843, 0.8508], ["Al", 0.0519, 0.8808, 0.831], ["Al", 0.4588, 0.6525, 0.6662], ["O", 0.8178, 0.994, 0.6787], ["O", 0.4486, 0.9518, 0.9637], ["Al", 0.8121, 0.4539, 0.7702], ["O", 0.833, 0.6836, 0.6502], ["O", 0.3485, 0.3389, 0.9138], ["Al", 0.243, 0.2098, 0.9383], ["Al", 0.7022, 0.3124, 0.832], ["O", 0.6008, 0.1418, 0.8159], ["Al", 0.4603, 0.3554, 0.8808], ["O", 0.1137, 0.5177, 0.6981], ["O", 0.6037, 0.4002, 0.852], ["O", 0.4021, 0.4563, 0.8608], ["O", 0.1643, 0.0541, 0.8149], ["O", 0.1576, 0.0549, 0.9168], ["Be", 0.3305, 0.5989, 0.7763], ["Al", 0.3498, 0.3702, 0.7748], ["Al", 0.8411, 0.0223, 0.9463], ["O", 0.3804, 0.6633, 0.9614], ["Al", 0.0334, 0.7155, 0.9417], ["O", 0.6199, 0.9923, 0.7633], ["Be", 0.4339, 0.814, 0.9489], ["O", 0.3304, 0.3636, 0.7056], ["O", 0.6742, 0.326, 0.9585], ["Al", 0.1857, 0.2284, 0.724], ["O", 0.8865, 0.7365, 0.8146], ["O", 0.1223, 0.2787, 0.8344], ["O", 0.1059, 0.5431, 0.8255], ["O", 0.3892, 0.2196, 0.6575], ["O", 0.8201, 0.1547, 0.9623], ["O", 0.3727, 0.6832, 0.8622], ["Al", 0.7638, 0.8153, 0.819], ["Al", 0.7363, 0.809, 0.6922], ["Al", 0.5527, 0.2389, 0.6718], ["O", 0.7147, 0.1445, 0.7126], ["O", 0.685, 0.9225, 0.8269], ["O", 0.2215, 0.3343, 0.9602], ["O", 0.4629, 0.5019, 0.6516], ["O", 0.3685, 0.5601, 0.8084], ["O", 0.6602, 0.8345, 0.8804], ["O", 0.6747, 0.3839, 0.6508], ["Al", 0.7402, 0.5684, 0.8339], ["O", 0.3316, 0.1461, 0.9617], ["Al", 0.3697, 0.4896, 0.9389], ["O", 0.5774, 0.0915, 0.6598], ["Al", 0.161, 0.6425, 0.668], ["Be", 0.9675, 0.7351, 0.6712], ["Al", 0.7457, 0.5349, 0.6739], ["Al", 0.4008, 0.5404, 0.7311], ["Al", 0.721, 0.0964, 0.8366], ["O", 0.4905, 0.4557, 0.7494], ["O", 0.239, 0.5071, 0.9135], ["O", 0.2372, 0.1966, 0.7602], ["Al", 0.0499, 0.3557, 0.6741], ["O", 0.3893, 0.3437, 0.8102], ["O", 0.9094, 0.5864, 0.6888], ["O", 0.3295, 0.688, 0.652], ["O", 0.0666, 0.644, 0.9101], ["Al", 0.0071, 0.5714, 0.7185], ["O", 0.3663, 0.0179, 0.7771], ["O", 0.659, 0.272, 0.7601], ["O", 0.4388, 0.6491, 0.7021], ["O", 0.0147, 0.3906, 0.8754], ["Al", 0.2447, 0.0319, 0.8862], ["O", 0.5156, 0.4696, 0.9589]]}, "structure_after_r2scan": {"lattice_angstrom": [[9.567, 5.524, 0.0], [-9.567, 5.524, 0.0], [0.0, 0.0, 45.742]], "sites_fractional": [["Ga", 0.0049, 0.4992, 0.6102], ["Ga", 0.1592, 0.8276, 0.6155], ["Ga", 0.0052, 0.0059, 0.6149], ["Ga", 0.168, 0.3382, 0.6119], ["Ga", 0.3324, 0.6739, 0.6105], ["Ga", 0.3348, 0.1694, 0.6149], ["Ga", 0.4965, 0.4999, 0.6115], ["Ga", 0.6661, 0.8301, 0.6172], ["Ga", 0.5101, 0.0139, 0.617], ["Ga", 0.672, 0.3452, 0.6112], ["Ga", 0.8351, 0.6725, 0.6109], ["Ga", 0.8412, 0.1778, 0.6149], ["N", 0.1676, 0.6722, 0.5974], ["N", 0.3343, 0.9996, 0.6036], ["N", 0.1732, 0.1723, 0.5992], ["N", 0.3332, 0.5064, 0.5979], ["N", 0.5065, 0.8447, 0.6015], ["N", 0.4989, 0.3344, 0.5984], ["N", 0.6642, 0.6676, 0.599], ["N", 0.8314, 0.0015, 0.6024], ["N", 0.6722, 0.1752, 0.6001], ["N", 0.8402, 0.5063, 0.5982], ["N", 0.0034, 0.8392, 0.599], ["N", 0.0016, 0.3308, 0.597], ["Ga", 0.1668, 0.6679, 0.5558], ["Ga", 0.3334, 0.9995, 0.5583], ["Ga", 0.1677, 0.1672, 0.557], ["Ga", 0.3327, 0.5003, 0.556], ["Ga", 0.5025, 0.8362, 0.5578], ["Ga", 0.499, 0.333, 0.5563], ["Ga", 0.666, 0.6673, 0.5566], ["Ga", 0.8329, 0.9999, 0.5584], ["Ga", 0.6677, 0.1673, 0.5572], ["Ga", 0.8343, 0.5009, 0.556], ["Ga", 0.0014, 0.8348, 0.5568], ["Ga", 0.9999, 0.332, 0.5556], ["N", 0.0, 0.5, 0.5426], ["N", 0.1667, 0.8333, 0.5426], ["N", 0.0, 0.0, 0.5426], ["N", 0.1667, 0.3333, 0.5426], ["N", 0.3333, 0.6667, 0.5426], ["N", 0.3333, 0.1667, 0.5426], ["N", 0.5, 0.5, 0.5426], ["N", 0.6667, 0.8333, 0.5426], ["N", 0.5, 0.0, 0.5426], ["N", 0.6667, 0.3333, 0.5426], ["N", 0.8333, 0.6667, 0.5426], ["N", 0.8333, 0.1667, 0.5426], ["Ga", 0.0, 0.5, 0.4998], ["Ga", 0.1667, 0.8333, 0.4998], ["Ga", 0.0, 0.0, 0.4998], ["Ga", 0.1667, 0.3333, 0.4998], ["Ga", 0.3333, 0.6667, 0.4998], ["Ga", 0.3333, 0.1667, 0.4998], ["Ga", 0.5, 0.5, 0.4998], ["Ga", 0.6667, 0.8333, 0.4998], ["Ga", 0.5, 0.0, 0.4998], ["Ga", 0.6667, 0.3333, 0.4998], ["Ga", 0.8333, 0.6667, 0.4998], ["Ga", 0.8333, 0.1667, 0.4998], ["N", 0.1667, 0.6667, 0.4858], ["N", 0.3333, 1.0, 0.4858], ["N", 0.1667, 0.1667, 0.4858], ["N", 0.3333, 0.5, 0.4858], ["N", 0.5, 0.8333, 0.4858], ["N", 0.5, 0.3333, 0.4858], ["N", 0.6667, 0.6667, 0.4858], ["N", 0.8333, 1.0, 0.4858], ["N", 0.6667, 0.1667, 0.4858], ["N", 0.8333, 0.5, 0.4858], ["N", 0.0, 0.8333, 0.4858], ["N", 1.0, 0.3333, 0.4858], ["Ga", 0.1667, 0.6667, 0.4431], ["Ga", 0.3333, 1.0, 0.4431], ["Ga", 0.1667, 0.1667, 0.4431], ["Ga", 0.3333, 0.5, 0.4431], ["Ga", 0.5, 0.8333, 0.4431], ["Ga", 0.5, 0.3333, 0.4431], ["Ga", 0.6667, 0.6667, 0.4431], ["Ga", 0.8333, 1.0, 0.4431], ["Ga", 0.6667, 0.1667, 0.4431], ["Ga", 0.8333, 0.5, 0.4431], ["Ga", 0.0, 0.8333, 0.4431], ["Ga", 1.0, 0.3333, 0.4431], ["N", 0.0, 0.5, 0.4291], ["N", 0.1667, 0.8333, 0.4291], ["N", 0.0, 0.0, 0.4291], ["N", 0.1667, 0.3333, 0.4291], ["N", 0.3333, 0.6667, 0.4291], ["N", 0.3333, 0.1667, 0.4291], ["N", 0.5, 0.5, 0.4291], ["N", 0.6667, 0.8333, 0.4291], ["N", 0.5, 0.0, 0.4291], ["N", 0.6667, 0.3333, 0.4291], ["N", 0.8333, 0.6667, 0.4291], ["N", 0.8333, 0.1667, 0.4291], ["Ga", 0.0, 0.5, 0.3863], ["Ga", 0.1667, 0.8333, 0.3863], ["Ga", 0.0, 0.0, 0.3863], ["Ga", 0.1667, 0.3333, 0.3863], ["Ga", 0.3333, 0.6667, 0.3863], ["Ga", 0.3333, 0.1667, 0.3863], ["Ga", 0.5, 0.5, 0.3863], ["Ga", 0.6667, 0.8333, 0.3863], ["Ga", 0.5, 0.0, 0.3863], ["Ga", 0.6667, 0.3333, 0.3863], ["Ga", 0.8333, 0.6667, 0.3863], ["Ga", 0.8333, 0.1667, 0.3863], ["N", 0.1667, 0.6667, 0.3723], ["N", 0.3333, 1.0, 0.3723], ["N", 0.1667, 0.1667, 0.3723], ["N", 0.3333, 0.5, 0.3723], ["N", 0.5, 0.8333, 0.3723], ["N", 0.5, 0.3333, 0.3723], ["N", 0.6667, 0.6667, 0.3723], ["N", 0.8333, 1.0, 0.3723], ["N", 0.6667, 0.1667, 0.3723], ["N", 0.8333, 0.5, 0.3723], ["N", 0.0, 0.8333, 0.3723], ["N", 1.0, 0.3333, 0.3723], ["H", 0.3333, 1.0, 0.35], ["H", 0.1667, 0.1667, 0.35], ["H", 0.3333, 0.5, 0.35], ["H", 0.5, 0.8333, 0.35], ["H", 0.6667, 0.6667, 0.35], ["H", 0.6667, 0.1667, 0.35], ["H", 0.8333, 0.5, 0.35], ["H", 0.0, 0.8333, 0.35], ["H", 1.0, 0.3333, 0.35], ["Ga", 0.9898, 0.5065, 0.0008], ["Ga", 0.1665, 0.8318, 0.0007], ["Ga", 0.9959, 0.9966, 0.0001], ["Ga", 0.1683, 0.3314, 0.9994], ["Ga", 0.3351, 0.6598, 0.0007], ["Ga", 0.3301, 0.1642, 0.0021], ["Ga", 0.5012, 0.4918, 0.9983], ["Ga", 0.6645, 0.8283, 0.9967], ["Ga", 0.495, 0.9932, 0.0019], ["Ga", 0.6599, 0.3249, 0.9987], ["Ga", 0.8401, 0.654, 0.001], ["Ga", 0.8297, 0.1654, 0.0015], ["N", 0.1673, 0.6645, 0.0133], ["N", 0.3296, 0.9971, 0.0154], ["N", 0.1615, 0.1626, 0.0144], ["N", 0.3362, 0.4949, 0.0143], ["N", 0.5024, 0.8289, 0.0141], ["N", 0.4977, 0.3277, 0.0145], ["N", 0.6715, 0.664, 0.0108], ["N", 0.8283, 0.995, 0.0137], ["N", 0.6608, 0.161, 0.0144], ["N", 0.8203, 0.4848, 0.0172], ["N", 0.9986, 0.8305, 0.0137], ["N", 0.0009, 0.3385, 0.0118], ["Ga", 0.1672, 0.6665, 0.0566], ["Ga", 0.3329, 0.9999, 0.0574], ["Ga", 0.1659, 0.1663, 0.0569], ["Ga", 0.3341, 0.4991, 0.0565], ["Ga", 0.5013, 0.833, 0.0566], ["Ga", 0.5007, 0.3332, 0.0567], ["Ga", 0.6671, 0.6667, 0.0554], ["Ga", 0.8319, 0.9984, 0.0564], ["Ga", 0.6656, 0.1669, 0.0568], ["Ga", 0.8312, 0.4976, 0.0583], ["Ga", 0.9999, 0.8335, 0.0567], ["Ga", 0.0008, 0.3347, 0.056], ["N", 0.0, 0.5, 0.0708], ["N", 0.1667, 0.8333, 0.0708], ["N", 0.0, 0.0, 0.0708], ["N", 0.1667, 0.3333, 0.0708], ["N", 0.3333, 0.6667, 0.0708], ["N", 0.3333, 0.1667, 0.0708], ["N", 0.5, 0.5, 0.0708], ["N", 0.6667, 0.8333, 0.0708], ["N", 0.5, 0.0, 0.0708], ["N", 0.6667, 0.3333, 0.0708], ["N", 0.8333, 0.6667, 0.0708], ["N", 0.8333, 0.1667, 0.0708], ["Ga", 0.0, 0.5, 0.1136], ["Ga", 0.1667, 0.8333, 0.1136], ["Ga", 0.0, 0.0, 0.1136], ["Ga", 0.1667, 0.3333, 0.1136], ["Ga", 0.3333, 0.6667, 0.1136], ["Ga", 0.3333, 0.1667, 0.1136], ["Ga", 0.5, 0.5, 0.1136], ["Ga", 0.6667, 0.8333, 0.1136], ["Ga", 0.5, 0.0, 0.1136], ["Ga", 0.6667, 0.3333, 0.1136], ["Ga", 0.8333, 0.6667, 0.1136], ["Ga", 0.8333, 0.1667, 0.1136], ["N", 0.1667, 0.6667, 0.1276], ["N", 0.3333, 1.0, 0.1276], ["N", 0.1667, 0.1667, 0.1276], ["N", 0.3333, 0.5, 0.1276], ["N", 0.5, 0.8333, 0.1276], ["N", 0.5, 0.3333, 0.1276], ["N", 0.6667, 0.6667, 0.1276], ["N", 0.8333, 1.0, 0.1276], ["N", 0.6667, 0.1667, 0.1276], ["N", 0.8333, 0.5, 0.1276], ["N", 0.0, 0.8333, 0.1276], ["N", 1.0, 0.3333, 0.1276], ["Ga", 0.1667, 0.6667, 0.1703], ["Ga", 0.3333, 1.0, 0.1703], ["Ga", 0.1667, 0.1667, 0.1703], ["Ga", 0.3333, 0.5, 0.1703], ["Ga", 0.5, 0.8333, 0.1703], ["Ga", 0.5, 0.3333, 0.1703], ["Ga", 0.6667, 0.6667, 0.1703], ["Ga", 0.8333, 1.0, 0.1703], ["Ga", 0.6667, 0.1667, 0.1703], ["Ga", 0.8333, 0.5, 0.1703], ["Ga", 0.0, 0.8333, 0.1703], ["Ga", 1.0, 0.3333, 0.1703], ["N", 0.0, 0.5, 0.1843], ["N", 0.1667, 0.8333, 0.1843], ["N", 0.0, 0.0, 0.1843], ["N", 0.1667, 0.3333, 0.1843], ["N", 0.3333, 0.6667, 0.1843], ["N", 0.3333, 0.1667, 0.1843], ["N", 0.5, 0.5, 0.1843], ["N", 0.6667, 0.8333, 0.1843], ["N", 0.5, 0.0, 0.1843], ["N", 0.6667, 0.3333, 0.1843], ["N", 0.8333, 0.6667, 0.1843], ["N", 0.8333, 0.1667, 0.1843], ["Ga", 0.0, 0.5, 0.2271], ["Ga", 0.1667, 0.8333, 0.2271], ["Ga", 0.0, 0.0, 0.2271], ["Ga", 0.1667, 0.3333, 0.2271], ["Ga", 0.3333, 0.6667, 0.2271], ["Ga", 0.3333, 0.1667, 0.2271], ["Ga", 0.5, 0.5, 0.2271], ["Ga", 0.6667, 0.8333, 0.2271], ["Ga", 0.5, 0.0, 0.2271], ["Ga", 0.6667, 0.3333, 0.2271], ["Ga", 0.8333, 0.6667, 0.2271], ["Ga", 0.8333, 0.1667, 0.2271], ["N", 0.1667, 0.6667, 0.2411], ["N", 0.3333, 1.0, 0.2411], ["N", 0.1667, 0.1667, 0.2411], ["N", 0.3333, 0.5, 0.2411], ["N", 0.5, 0.8333, 0.2411], ["N", 0.5, 0.3333, 0.2411], ["N", 0.6667, 0.6667, 0.2411], ["N", 0.8333, 1.0, 0.2411], ["N", 0.6667, 0.1667, 0.2411], ["N", 0.8333, 0.5, 0.2411], ["N", 0.0, 0.8333, 0.2411], ["N", 1.0, 0.3333, 0.2411], ["H", 0.3333, 1.0, 0.2634], ["H", 0.1667, 0.1667, 0.2634], ["H", 0.3333, 0.5, 0.2634], ["H", 0.5, 0.8333, 0.2634], ["H", 0.6667, 0.6667, 0.2634], ["H", 0.6667, 0.1667, 0.2634], ["H", 0.8333, 0.5, 0.2634], ["H", 0.0, 0.8333, 0.2634], ["H", 1.0, 0.3333, 0.2634], ["Al", 0.7268, 0.102, 0.6767], ["O", 0.0287, 0.2091, 0.7008], ["O", 0.9396, 0.7846, 0.9211], ["O", 0.7479, 0.8167, 0.7792], ["O", 0.8303, 0.2648, 0.8231], ["O", 0.8163, 0.5928, 0.8688], ["O", 0.9376, 0.6049, 0.9708], ["O", 0.5452, 0.003, 0.8643], ["Al", 0.0052, 0.3569, 0.8369], ["O", 0.3005, 0.1786, 0.8646], ["Al", 0.0548, 0.4772, 0.9072], ["Be", 0.0715, 0.6348, 0.799], ["O", 0.9544, 0.6054, 0.7771], ["Be", 0.5823, 0.3927, 0.9404], ["O", 0.1289, 0.047, 0.7093], ["Al", 0.5217, 0.0143, 0.9009], ["Be", 0.4361, 0.5065, 0.8271], ["O", 0.7336, 0.4478, 0.8079], ["O", 0.891, 0.8509, 0.7021], ["O", 0.5865, 0.3931, 0.9068], ["O", 0.8643, 0.2302, 0.6553], ["O", 0.0928, 0.8698, 0.8688], ["Al", 0.2877, 0.8517, 0.7965], ["Al", 0.8759, 0.7218, 0.7748], ["O", 0.0288, 0.8861, 0.761], ["Al", 0.976, 0.0304, 0.6855], ["O", 0.3879, 0.8308, 0.8227], ["Be", 0.6535, 0.0134, 0.7314], ["O", 0.7278, 0.3116, 0.87], ["O", 0.1685, 0.8466, 0.959], ["Al", 0.2235, 0.2227, 0.8326], ["O", 0.8768, 0.9881, 0.9113], ["Al", 0.0403, 0.872, 0.7219], ["O", 0.6766, 0.8513, 0.9539], ["O", 0.7471, 0.574, 0.7531], ["Be", 0.7562, 0.2515, 0.9417], ["Be", 0.9853, 0.9459, 0.9258], ["O", 0.2251, 0.6791, 0.7836], ["O", 0.8154, 0.117, 0.8678], ["O", 0.0844, 0.7432, 0.7174], ["Al", 0.6122, 0.8293, 0.7616], ["O", 0.4756, 0.8512, 0.9181], ["O", 0.3595, 0.0162, 0.908], ["O", 0.4491, 0.6846, 0.7592], ["O", 0.0527, 0.483, 0.647], ["O", 0.1258, 0.8056, 0.8122], ["O", 0.888, 0.91, 0.8465], ["O", 0.1153, 0.7546, 0.6543], ["Al", 0.5405, 0.1079, 0.7787], ["O", 0.046, 0.0204, 0.6524], ["Al", 0.3187, 0.3284, 0.6683], ["Al", 0.6102, 0.4847, 0.7283], ["Be", 0.6893, 0.4245, 0.8799], ["O", 0.663, 0.8794, 0.7243], ["O", 0.1714, 0.3286, 0.6525], ["Al", 0.9646, 0.7139, 0.887], ["O", 0.6094, 0.3444, 0.7044], ["O", 0.9766, 0.0085, 0.9602], ["Al", 0.1827, 0.0304, 0.778], ["O", 0.6514, 0.6041, 0.6981], ["Al", 0.2684, 0.6426, 0.8272], ["Al", 0.3489, 0.5524, 0.8855], ["Al", 0.5899, 0.7825, 0.9164], ["O", 0.8583, 0.4102, 0.7364], ["O", 0.8987, 0.3574, 0.9251], ["Be", 0.7083, 0.2825, 0.7281], ["Al", 0.8239, 0.255, 0.8901], ["Al", 0.3206, 0.9969, 0.9459], ["O", 0.607, 0.6329, 0.8282], ["O", 0.6177, 0.7681, 0.6563], ["O", 0.6769, 0.1421, 0.9161], ["O", 0.2401, 0.446, 0.7584], ["O", 0.4813, 0.6059, 0.9134], ["Al", 0.8175, 0.9643, 0.8742], ["Al", 0.5081, 0.8383, 0.8509], ["Al", 0.0291, 0.8763, 0.831], ["Al", 0.4511, 0.6369, 0.6667], ["O", 0.7948, 0.9893, 0.6775], ["O", 0.4362, 0.9499, 0.9633], ["Al", 0.7913, 0.4481, 0.7704], ["O", 0.8305, 0.6753, 0.6504], ["O", 0.3311, 0.3334, 0.9139], ["Al", 0.2269, 0.2041, 0.9382], ["Al", 0.6821, 0.3081, 0.8322], ["O", 0.5787, 0.1383, 0.8161], ["Al", 0.4406, 0.3502, 0.8806], ["O", 0.1005, 0.5069, 0.6983], ["O", 0.5836, 0.3949, 0.8521], ["O", 0.3827, 0.4528, 0.8612], ["O", 0.1418, 0.0493, 0.8148], ["O", 0.1431, 0.0493, 0.9168], ["Be", 0.3113, 0.5974, 0.7781], ["Al", 0.3258, 0.3611, 0.7745], ["Al", 0.829, 0.0191, 0.946], ["O", 0.3664, 0.6603, 0.9613], ["Al", 0.0222, 0.7109, 0.9412], ["O", 0.5949, 0.991, 0.7633], ["Be", 0.4197, 0.8105, 0.9489], ["O", 0.3121, 0.3472, 0.7052], ["O", 0.6617, 0.3222, 0.9584], ["Al", 0.169, 0.2114, 0.7229], ["O", 0.8634, 0.7312, 0.8143], ["O", 0.1012, 0.2738, 0.8335], ["O", 0.083, 0.5386, 0.8262], ["O", 0.3759, 0.2081, 0.6566], ["O", 0.8086, 0.1515, 0.962], ["O", 0.3529, 0.6809, 0.8635], ["Al", 0.7412, 0.8099, 0.8184], ["Al", 0.7155, 0.8092, 0.6937], ["Al", 0.54, 0.2339, 0.6716], ["O", 0.6907, 0.142, 0.7119], ["O", 0.6612, 0.9165, 0.8263], ["O", 0.2089, 0.3301, 0.9603], ["O", 0.4506, 0.4864, 0.6514], ["O", 0.3491, 0.5623, 0.81], ["O", 0.643, 0.8296, 0.8803], ["O", 0.6601, 0.3788, 0.6504], ["Al", 0.7187, 0.5635, 0.8339], ["O", 0.319, 0.1424, 0.9614], ["Al", 0.3543, 0.4833, 0.9388], ["O", 0.5659, 0.0884, 0.6584], ["Al", 0.1637, 0.6299, 0.6681], ["Be", 0.9633, 0.6939, 0.6672], ["Al", 0.7272, 0.5275, 0.6747], ["Al", 0.38, 0.5407, 0.7331], ["Al", 0.6999, 0.0911, 0.8363], ["O", 0.4682, 0.4519, 0.7494], ["O", 0.2211, 0.5013, 0.9139], ["O", 0.2154, 0.1878, 0.7597], ["Al", 0.038, 0.3443, 0.6742], ["O", 0.3667, 0.3402, 0.81], ["O", 0.8908, 0.5602, 0.6868], ["O", 0.328, 0.6786, 0.6512], ["O", 0.0507, 0.6391, 0.9091], ["Al", 0.9883, 0.5578, 0.7178], ["O", 0.3436, 0.0129, 0.7775], ["O", 0.6358, 0.2677, 0.7598], ["O", 0.4111, 0.6328, 0.7018], ["O", 0.997, 0.3837, 0.8752], ["Al", 0.227, 0.0266, 0.8856], ["O", 0.5023, 0.4649, 0.9588]]}, "definitions": "The barrier for holes is the channel's valence edge less the insulator's, and that for electrons is the insulator's conduction edge less the channel's. By our own rule, the glass's valence edge passes over one filled level for every 20 anions, which in oxides usually puts it 0.2 to 0.7 eV under the highest, and with nitrogen can put it further. Its conduction edge passes over up to as many empty levels that are spread over fewer than ten atoms.", "run_times": ["r²SCAN and HSE06 on the channel's crystal (4 atoms): 11 s on 16 vCPUs (Intel Xeon).", "melt, quench and vibrations of the glass with PET-MAD, 6 runs (132 atoms): 2,837 to 5,105 s each on 4 vCPUs (AMD EPYC).", "r²SCAN relaxation of the glass in the DFT code, 6 runs (132 atoms): 118 to 275 s each on 16 vCPUs (AMD EPYC).", "levels of the glass in the DFT code, once with HSE06 and twice with dielectric-dependent PBE0, 6 runs (132 atoms): 145 to 341 s each on 16 vCPUs (AMD EPYC, Intel Xeon).", "melt and quench of the insulator on the channel with PET-MAD, 10 runs (309 atoms): 724 to 2,104 s each on 16 vCPUs (AMD EPYC, Intel Xeon).", "r²SCAN relaxation of the stack in the DFT code, 10 runs (399 atoms): 314 to 657 s each on 16 vCPUs (AMD EPYC, Intel Xeon)."]}